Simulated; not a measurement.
{"formula": "LiErO2", "space_group": "P2_1/c", "property": "lattice thermal conductivity", "of": {"temperature_K": 300}, "method": {"name": "the phonons' Boltzmann equation with three-phonon, four-phonon and isotope scattering, and wave-like tunnelling between branches, on forces from r²SCAN", "program": "Our DFT code, phono3py 4.13 and FourPhonon 1.3, with our own scripts for the force constants", "known_error": "In our test of r²SCAN near 300 K on 44 crystals that are bonded in three dimensions, it lay typically 13% above single crystals' measured values and 50% above polycrystals', and one in ten was off by a factor of 2."}, "notes": ["The conductivity is a mean over directions, for the perfect lattice as it is at 0 K, whether or not that survives to this temperature.", "The force constants were fitted to the forces in 86 randomly displaced supercells, with Born charges found by perturbation theory in our DFT code with r²SCAN.", "The strongest bonds set the cubic forces' share, which says little of a loosely held atom.", "The carriers' medians are weighted by the heat that each mode carries, and that of the free path needn't be the product of the other two. These medians follow whichever modes still carry the heat, so more scattering can raise them.", "Branches are counted from the lowest at each wavevector.", "The phonons' mesh has 567 wavevectors, and a listed mode's share of the heat is that of all its equivalent wavevectors together. The modes nearest Γ also stand for the longer waves that the mesh misses, so their shares, and those of the lowest frequencies, depend on the mesh.", "Tunnelling between branches is in the conductivity, and is left out of the shares of the heat and of the medians.", "The 4f levels of Er, which scatter phonons and hold heat in a real crystal, are left out.", "An element's sites are numbered in the order in which the structure lists them.", "Wavevectors q are in the reciprocal axes of the conventional cell.", "Our tests of these vibrations against measurement had no crystal with a partly filled 4f shell in the core.", "The remaining notes are on the crystal's structure and ground state.", "A real form can lie above another if it is made at high pressure or temperature. DFT can also misrank two forms, as r²SCAN puts rutile above anatase, and hcp Co above bcc.", "Er is calculated as trivalent, with its 4f electrons held in the core, so their moment and levels are left out. Its PAW file is pslibrary's, regenerated with an added f projector that was set by agreement with VASP.", "The gap in r²SCAN is usually too narrow, but the 4f levels that are left out, above all Pr's and Tb's, can really lie inside a wide gap, and make the real one narrower still."], "caution": "The crystal's structure or ground state is in some doubt; see the notes after the results.", "values": {"conductivity_W_per_m_K": 5.7, "conductivity_by_axis_W_per_m_K": {"a": 5.5, "b": 5.8, "c": 5.1}, "principal_conductivities_W_per_m_K": [4.9, 5.8, 6.2], "isotopically_pure_conductivity_W_per_m_K": 5.7, "conductivity_in_100_nm_grains_W_per_m_K": 3.8, "conductivity_by_axis_within_one_100_nm_grain_W_per_m_K": {"a": 3.8, "b": 3.9, "c": 3.5}, "frequency_below_which_heat_is_carried_in_100_nm_grains_cm-1": {"50%": 73, "90%": 283}, "percent_of_heat_by_the_lowest_three_branches_in_100_nm_grains": 64, "lattice_thermal_diffusivity_mm2_per_s": 2.2, "isochoric_heat_capacity_MJ_per_m3_K": 2.63, "heat_carriers": {"median_free_path_nm": 40, "median_speed_km_per_s": 2.7, "median_lifetime_ps": 13, "percent_of_heat_capacity_that_carries_half_the_heat": 0.74}, "frequency_below_which_heat_is_carried_cm-1": {"50%": 55, "90%": 178}, "percent_of_heat_by_frequency_cm-1": {"0 to 50": 42, "50 to 100": 37, "100 to 150": 10, "150 to 200": 2, "200 to 250": 1, "250 to 300": 2, "300 to 350": 2, "over 350": 4}, "percent_of_heat_by_branch": {"1": 21, "2": 31, "3": 24, "4": 3, "5": 3, "6": 2, "7 to 48": 16}, "modes_that_carry_the_most_heat": [{"branch": 3, "at": "q = (1/9, 0, 0)", "equivalent_wavevectors": 2, "frequency_cm-1": 42, "speed_km_per_s": 6.0, "lifetime_ps": 42, "percent_of_heat": 3.8}, {"branch": 3, "at": "q = (0, 1/9, 0)", "equivalent_wavevectors": 2, "frequency_cm-1": 35, "speed_km_per_s": 5.5, "lifetime_ps": 41, "percent_of_heat": 2.7}, {"branch": 2, "at": "q = (1/9, 0, −1/7)", "equivalent_wavevectors": 2, "frequency_cm-1": 25, "speed_km_per_s": 2.9, "lifetime_ps": 100, "percent_of_heat": 2.6}, {"branch": 3, "at": "q = (1/9, 1/9, −1/7)", "equivalent_wavevectors": 4, "frequency_cm-1": 53, "speed_km_per_s": 5.0, "lifetime_ps": 22, "percent_of_heat": 2.5}, {"branch": 2, "at": "q = (1/9, 1/9, 0)", "equivalent_wavevectors": 4, "frequency_cm-1": 30, "speed_km_per_s": 3.2, "lifetime_ps": 51, "percent_of_heat": 2.2}, {"branch": 3, "at": "q = (1/9, 1/9, 0)", "equivalent_wavevectors": 4, "frequency_cm-1": 52, "speed_km_per_s": 5.3, "lifetime_ps": 17, "percent_of_heat": 2.0}, {"branch": 1, "at": "q = (0, 1/9, 0)", "equivalent_wavevectors": 2, "frequency_cm-1": 18, "speed_km_per_s": 2.9, "lifetime_ps": 110, "percent_of_heat": 2.0}, {"branch": 2, "at": "q = (0, 1/9, 1/7)", "equivalent_wavevectors": 4, "frequency_cm-1": 34, "speed_km_per_s": 3.1, "lifetime_ps": 44, "percent_of_heat": 1.9}], "heat_capacity_weighted_anharmonic_linewidth_percent_of_frequency": 2.9, "cubic_forces_at_classical_thermal_displacements_percent_of_harmonic": 17, "four_phonon_percent_of_heat_carrying_phonons_scattering": 5, "tunnelling_percent_of_conductivity": 8}, "structure": {"cell": {"a": 6.078, "b": 6.09, "c": 6.158, "beta": 119.01}, "sites": [["Li", "4e", 0.2115, 0.1543, 0.4395], ["Er", "4e", 0.2653, 0.6302, 0.5198], ["O", "4e", 0.0453, 0.6091, 0.7361], ["O", "4e", 0.4906, 0.1692, 0.1596]], "relaxed_in": "r²SCAN", "starting_structure": "a measured one from the Crystallography Open Database"}, "ground_state": {"method": "r²SCAN", "program": "our DFT code", "energy_above_hull_meV_per_atom": 13, "magnetic_order_without_4f_moments": "none"}, "notes_on_the_results": {"notes": ["The direction of the lowest principal value lies 19° from c.", "The conductivity would be 5% higher without four-phonon scattering, and unchanged in the relaxation-time approximation.", "Our own correction for the longest sound waves, which phono3py's mesh samples poorly, gives 13% of the conductivity.", "The grains' walls are taken to scatter every phonon. The conductivity in grains includes 0.44 W/(m K) of tunnelling, which was calculated again with the walls' scattering added to the modes' widths. The values by axis within one grain include tunnelling.", "Tunnelling isn't calculated again for the mean values without four-phonon scattering and with one isotope of each element, but is held at 0.44 W/(m K).", "By the fitted force constants, the lowest optical mode at Γ is 89 cm⁻¹, with 80% of its kinetic energy on Er and 15% on O (13% on O2); and the lowest mode of the waves that double the cell, at q = (1/2, 0, 1/2), is 64 cm⁻¹, with 86% of its kinetic energy on Er. A mode can be low because its atoms are heavy, so these shares needn't show which atom is held most loosely.", "A separate calculation of its harmonic spectrum, by frozen waves, found no imaginary mode at its own wavevectors.", "The remaining notes are on the crystal's structure and ground state.", "The crystal lies 13 meV per atom above another structure of this formula, one built by analogy with a form of LiDyO₂, in space group Pnma."]}, "run_times": {"this_property": ["Drawing of randomly displaced supercells: 2 s on 4 vCPUs (AMD EPYC).", "Our DFT code, r²SCAN single point, 54 runs: from 7 s (80 atoms, 4 k-points) to 14 s (64 atoms, 2×2×2 k-mesh) on 16 vCPUs (AMD EPYC), summing to 9.3 min.", "Our DFT code, r²SCAN single point, 36 runs: from 6 s (48 atoms, 4 k-points) to 25 s (64 atoms, 4 k-points) on 4 vCPUs (AMD EPYC), summing to 9.1 min.", "Our DFT code, r²SCAN DFPT permittivity and Born charges with their ground state (16 atoms, 48 k-points, 4×4×4 k-mesh for the field's response in a reduced basis, 128-point k-mesh for the sum of the electric susceptibility): 91 s on 16 vCPUs (AMD EPYC).", "phono3py and FourPhonon, phonon Boltzmann transport with three-phonon scattering and randomly sampled four-phonon processes, after a fit of force constants to given forces (16 atoms, 567 three-phonon q-points): 16 min on 16 vCPUs (AMD EPYC).", "Together these used 7.7 vCPU-hours."]}}